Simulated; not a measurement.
{"formula": "BaEuI2Br2", "space_group": "P2/c", "property": "magnetic ground state among collinear orders", "method": {"name": "r²SCAN+rVV10", "program": "dft", "known_error": "On compounds whose moments are Eu's in our tests, it told rightly whether a magnet has a net moment or is an antiferromagnet in 40 of 65, gave a net moment to 25 of the 51 antiferromagnets, and gave moments to all 6 that have no magnetic order. Its competing phases and elements may have used any of our builds. Put on one zero, their energies agreed within 0.13 meV per atom in nine of ten, but about one magnetic run in fifty ended in another state."}, "notes": ["The moments are spins alone, and a site's is that within a sphere whose radius is about 0.4 of its atom's shortest bond.", "The values with spin–orbit coupling rest on a further run, with no atom moved and the spins started along c. All the others leave it out.", "r²SCAN can make the volume of a compound of divalent Eu 5% too small.", "r²SCAN puts europium's filled 4f states too high, so the real gap may be much wider than r²SCAN's.", "With spin–orbit coupling a gap in r²SCAN+rVV10 is usually too narrow, so it needn't be nearer the real one than the gap without."], "caution": "Some of these results are doubtful; see the notes after them.", "values": {"magnetic_order": "ferromagnetic", "kind_of_order_is_decided_in_this_method": false, "net_moment_μB_per_formula_unit": 7.0, "magnetisation_T": 0.34, "site_moments_μB": {"Eu": 6.91}, "with_spin_orbit": {"sizes_of_spin_moments_μB": {"Eu": 6.88}, "net_spin_moment_μB_per_formula_unit": 6.98}, "without_it_on_the_same_k_points": {"sizes_of_spin_moments_μB": {"Eu": 6.91}, "net_spin_moment_μB_per_formula_unit": 7.0}, "list_of_orders": [{"order": "parallel spins", "energy_meV_per_magnetic_atom": 0}, {"order": "spins opposed in none of the Eu–Eu pairs at 4.73 Å, none at 6.75 Å and all at 7.69 Å", "energy_meV_per_magnetic_atom": 0.0}, {"order": "spins opposed in none of the Eu–Eu pairs at 4.73 Å, all at 6.75 Å and none at 7.69 Å", "energy_meV_per_magnetic_atom": 0.1}, {"order": "spins opposed in none of the Eu–Eu pairs at 4.73 Å, all at 6.75 Å and all at 7.69 Å", "energy_meV_per_magnetic_atom": 0.2}, {"order": "spins opposed in all of the Eu–Eu pairs at 4.73 Å, none at 6.75 Å and none at 7.69 Å", "energy_meV_per_magnetic_atom": 0.9}]}, "structure": {"cell": {"a": 7.688, "b": 8.022, "c": 7.946, "beta": 97.09}, "sites": [["Ba", "2e", 0, 0.25, 0.25], ["Eu", "2f", 0.5, 0.6602, 0.25], ["I", "4g", 0.2527, 0.055, 0.5846], ["Br", "4g", 0.2481, 0.4541, 0.9914]], "relaxed_in": "r²SCAN+rVV10", "starting_structure": "a calculated one, made by putting other elements into a structure from the Materials Project or the Crystallography Open Database and relaxing it with the learned potential PET-OMat"}, "ground_state": {"method": "r²SCAN+rVV10", "program": "dft", "energy_above_hull_meV_per_atom": 94}, "notes_on_the_results": {"notes": ["By their coarse meshes of k-points, the list's energies can be several meV off.", "The lowest orders that were compared lie within 1 meV per magnetic atom of each other, so in this method the crystal would order only below about 10 K, if at all, unless other pairs of spins couple more strongly.", "The magnetic order is undecided, since the lowest states are too close to rank with confidence. One of them has opposed spins and no net moment, and the values are for another.", "This is the lowest state found from ten collinear starts. The list's distances and energies, per Eu, are from rougher runs with fewer k-points, on the structure relaxed from parallel spins. With the full k-points, and relaxed only where that promised a gain, the best other state lies within 0.1 meV per Eu of it. The gap depends on the order: in r²SCAN+rVV10 and on the same k-points, another state, with opposed spins and no net moment, has a gap that is 0.05 eV wider. The list leaves out further states, from +0.6 up."]}}